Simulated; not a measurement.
{"formula": "Bi4InSe7", "space_group": "P-3m1", "property": "electric field gradients and quadrupole couplings", "method": {"name": "r²SCAN+rVV10", "program": "dft", "known_error": "In our tests on 74 crystals, 83 quadrupole couplings of various elements lay typically 10% from the measured ones, and within 25% four times in five, though small ones can be far off."}, "notes": ["Spin–orbit coupling is left out, which can move the gradients at and beside Bi and In. In our tests it moved some heavy elements' by next to nothing, and Bi's in Bi₂Se₃ by over half."], "caution": "Some of these results are doubtful; see the notes after them.", "structure": {"cell": {"a": 4.148, "c": 22.835}, "sites": [["Bi", "2d", "1/3", "2/3", 0.1587], ["Bi", "2d", "1/3", "2/3", 0.4155], ["In", "1a", 0, 0, 0], ["Se", "1b", 0, 0, 0.5], ["Se", "2c", 0, 0, 0.2257], ["Se", "2d", "1/3", "2/3", 0.6525], ["Se", "2d", "1/3", "2/3", 0.929]], "relaxed_in": "r²SCAN+rVV10", "starting_structure": "a calculated one from the Alexandria database"}, "values": {"sites": null}, "ground_state": {"method": "r²SCAN+rVV10", "program": "dft", "energy_above_hull_meV_per_atom": 39, "magnetic_order": "none"}, "notes_on_the_results": {"notes": ["The gradients are for atoms at rest. Vzz is the tensor's principal value of largest size, in 10²¹ V/m², and η its asymmetry. C_Q is the size of eQVzz/h, for ²⁰⁹Bi, which has spin 9/2 and Q = −422 mb (arXiv:2503.19488). A site's number counts its element's sites in the structure's order. None is given as a value, since a gradient at Bi didn't settle.", "At Bi1, Vzz = −6.39 along c and η = 0, so ²⁰⁹Bi has C_Q = 65.2 MHz and its highest NQR line at 10.9 MHz. A coarser mesh of k-points changes it by 9%.", "The gradient at Bi2 didn't settle, since its Vzz of about +0.98 changes by 0.29 on a coarser mesh of k-points.", "By Löwdin's projections, Bi1's p orbital along the axis of Vzz holds 0.81 electrons, and the two across it 0.79 each on average. These counts move charge from anions to cations, so they compare only between sites with like neighbours, and to about 0.03 electron. In our tests an imbalance of under 0.2 electron followed the gradient poorly.", "Vzz at other sites: In +0.58, Se1 +7.30, Se2 −5.49, Se3 −3.54, Se4 +2.19.", "At another element's site that isn't called unsure, a coarser mesh of k-points may change the gradient by up to a quarter, or by 0.04 × 10²¹ V/m² where it is small."]}, "run_times": {"this_property": ["r²SCAN+rVV10 single point with electric field gradients, 2 runs (12 atoms, 800 eV cutoff): 26 s (288 k-points) and 39 s (675 k-points) on 16 vCPUs (AMD EPYC).", "r²SCAN+rVV10 single point (12 atoms, 288 k-points): 18 s on 16 vCPUs (AMD EPYC).", "Together these used 22 vCPU-minutes."]}}